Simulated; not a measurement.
{"material": "amorphous Si₈₅C₁₅ at 2.412 g/cm³", "family": "covalent amorphous films", "design": {"base": "Si", "second": "C", "second_percent": 15, "third": null, "third_percent": 0, "fourth": null, "fourth_percent": 0, "packing": 101}, "nominal_atomic_percent": {"C": 15.0, "Si": 85.0}, "method": "One cell of this glass, which learned potentials quenched from the melt and DFT then relaxed. One cell's values scatter about the glass's. Springs hindered gas molecules from forming while it was hot, and where there is Si they also hinder any O from bonding to C or H. The density is an input. So fast a quench leaves far more dangling bonds than a real film has, and the composition may really crystallise or unmix. VASP then calculated the cells in r²SCAN+rVV10 at one k-point, without spin. A cell counts as relaxed if no force is over 0.15 eV/Å. A learned potential proposes how the ions follow a strain or a field, and directions in which it slides are pinned. That can leave one cell's modulus a fifth too high. The moduli are Voigt's averages, an upper bound. Neighbours are counted within 0.4 Å of the sum of their covalent radii but not across four-membered rings, and their means are over the atoms other than hydrogen. The mean bond length averages each kind of bond's median, and leaves out bonds to hydrogen. The formation energy is from the elements' crystals and molecules, whose runs had their own cutoff and k-meshes, with no correction. The electrons' responses are plain r²SCAN's. The spectrum is of independent electrons on a finer mesh, with the empty bands raised by HSE06's shift. The index is at 633 nm, from ε∞ in a finite field, with that spectrum's dispersion. A defect's absorption can pull a cell's index below √ε∞.", "check_against_measurements": {"summary": "Against measurements on deposited films, at their measured densities, this method's mean error, and its root-mean-square error in a change, were: Young's modulus 15% high and 31% (9 cases, and 4 with no value); index 31% high and 76% (10 cases, and 7 with no value); dielectric constant κ 4% low and 23% (13 cases, and 1 with no value). Over amorphous materials of all sorts, they were 1% high and 2% for 50 bond lengths, and 1% high and 13% for 53 coordination numbers. The index did no better than predicting no change. No formation energy or thermal conductivity was compared.", "properties": {"Young's modulus": {"bar": "missed, with an error in a change of 31%, against a bar of 22% and 143% for predicting no change", "least_change_taken_as_resolved": "37%"}, "dielectric constant κ": {"bar": "missed, with an error in a change of 23%, against a bar of 15% and 40% for predicting no change", "least_change_taken_as_resolved": "27%"}, "mean bond length": {"bar": "missed, with an error in a change of 2.7% among films, against a bar of 2% and 22% for predicting no change", "least_change_taken_as_resolved": "4%"}, "mean coordination number": {"bar": "missed, with an error in a change of 13% (15% among films), against a bar of 10% and 69% for predicting no change", "least_change_taken_as_resolved": "17%"}}, "failed": {"refractive index": "an error in a change of 76%, against a bar of 3.5% and 18% for predicting no change"}}, "atoms_in_the_cell": {"C": 15, "Si": 85}, "density_g_per_cm3": 2.412, "youngs_modulus_gpa": 144.057, "mean_coordination": 3.98, "mean_bond_length_angstrom": 2.25, "formation_energy_ev_per_atom": 0.272, "pressure_gpa": -2.962, "bulk_modulus_gpa": 83.78, "shear_modulus_gpa": 59.36, "electronic_dielectric_constant": 15.11, "hse06_gap_between_levels_at_gamma_ev": 0.797, "failures": [], "structure_from_the_learned_potential": {"cubic_cell_side_angstrom": 12.091, "positions_angstrom": {"C": [[0.592, 9.705, 2.983], [3.502, 9.473, 1.798], [2.981, 10.448, 4.73], [2.668, 7.123, 3.502], [1.535, 12.005, 1.071], [5.89, 10.233, 3.877], [4.281, 1.612, 5.024], [4.084, 0.244, 2.434], [4.904, 7.919, 5.446], [4.718, 4.846, 4.355], [6.808, 9.394, 0.995], [1.277, 0.71, 3.885], [5.055, 10.772, 6.951], [5.635, 7.206, 2.601], [4.034, 11.223, 11.321]], "Si": [[4.594, 9.568, 10.477], [2.705, 6.2, 10.315], [7.73, 2.653, 0.073], [8.395, 8.683, 1.736], [2.399, 6.265, 1.727], [3.3, 11.235, 1.09], [8.035, 4.72, 1.14], [4.442, 6.658, 4.015], [0.513, 11.609, 2.652], [6.822, 6.593, 7.651], [5.848, 11.93, 2.972], [0.254, 9.2, 1.143], [3.996, 2.057, 1.85], [0.41, 0.558, 5.579], [2.406, 8.347, 0.664], [5.465, 2.171, 12.032], [10.435, 4.055, 6.504], [10.134, 4.589, 4.26], [9.357, 10.157, 3.266], [0.478, 2.838, 6.454], [5.957, 6.337, 0.873], [10.751, 8.462, 6.172], [3.141, 0.227, 4.072], [2.957, 12.065, 9.955], [9.054, 10.064, 6.65], [0.695, 9.132, 9.377], [3.138, 5.749, 8.022], [9.962, 6.389, 9.324], [0.39, 2.699, 8.871], [11.226, 0.614, 8.537], [8.766, 0.589, 0.969], [0.812, 2.362, 2.994], [0.732, 11.373, 9.706], [3.967, 5.325, 0.006], [6.305, 4.097, 4.803], [11.265, 7.825, 10.549], [4.671, 7.415, 7.278], [7.147, 11.645, 9.464], [5.402, 9.456, 8.239], [4.505, 3.74, 8.166], [1.845, 10.775, 6.243], [6.197, 0.178, 7.385], [10.109, 11.313, 11.778], [10.23, 0.043, 6.382], [10.435, 3.943, 1.083], [11.233, 4.417, 9.965], [6.621, 4.336, 7.19], [11.198, 8.816, 3.846], [6.927, 11.277, 1.002], [8.009, 4.891, 3.456], [5.709, 12.084, 11.326], [0.161, 5.519, 1.336], [7.755, 9.556, 8.58], [10.939, 6.271, 7.183], [2.168, 2.185, 10.54], [10.194, 8.939, 0.221], [6.818, 7.739, 5.558], [6.196, 1.673, 4.536], [6.345, 8.276, 11.597], [3.502, 11.697, 7.641], [2.623, 8.447, 10.467], [1.622, 3.849, 4.584], [7.824, 7.47, 9.619], [1.366, 6.177, 4.506], [7.593, 9.816, 4.738], [5.4, 9.067, 2.289], [10.222, 0.252, 2.761], [8.035, 1.168, 6.249], [0.334, 11.233, 11.974], [10.604, 2.632, 3.036], [0.778, 8.855, 7.102], [2.407, 9.177, 3.357], [4.173, 3.438, 10.592], [4.324, 1.68, 6.932], [1.821, 1.797, 0.856], [1.217, 6.559, 6.824], [3.83, 3.287, 4.071], [8.844, 2.597, 10.074], [9.313, 0.339, 9.882], [7.396, 7.105, 3.313], [8.518, 3.06, 7.661], [11.411, 6.47, 3.361], [0.474, 5.964, 11.124], [10.856, 2.589, 11.317], [4.684, 9.851, 5.284]]}}, "structure_relaxed_by_dft": {"cubic_cell_side_angstrom": 12.091, "positions_angstrom": {"C": [[0.583, 9.696, 2.987], [3.509, 9.46, 1.812], [2.986, 10.46, 4.738], [2.657, 7.113, 3.501], [1.548, 11.983, 1.061], [5.896, 10.258, 3.888], [4.266, 1.608, 5.011], [4.08, 0.257, 2.416], [4.91, 7.94, 5.448], [4.692, 4.843, 4.423], [6.803, 9.378, 1.003], [1.276, 0.712, 3.88], [5.085, 10.81, 6.969], [5.625, 7.176, 2.61], [4.038, 11.19, 11.313]], "Si": [[4.576, 9.522, 10.479], [2.582, 6.126, 10.317], [7.745, 2.654, 0.02], [8.395, 8.662, 1.771], [2.394, 6.231, 1.721], [3.314, 11.218, 1.094], [7.973, 4.705, 1.124], [4.437, 6.637, 4.04], [0.524, 11.603, 2.661], [6.857, 6.632, 7.626], [5.842, 11.938, 2.971], [0.25, 9.15, 1.149], [4.001, 2.079, 1.826], [0.416, 0.55, 5.57], [2.418, 8.316, 0.674], [5.46, 2.17, 11.989], [10.463, 4.068, 6.503], [10.116, 4.582, 4.26], [9.345, 10.155, 3.293], [0.499, 2.838, 6.417], [5.915, 6.316, 0.868], [10.717, 8.478, 6.166], [3.142, 0.235, 4.059], [2.949, 12.055, 9.958], [9.055, 10.127, 6.686], [0.668, 9.111, 9.372], [3.136, 5.789, 8.029], [9.939, 6.422, 9.29], [0.445, 2.716, 8.816], [11.325, 0.643, 8.525], [8.732, 0.57, 0.983], [0.791, 2.357, 2.952], [0.733, 11.346, 9.731], [3.92, 5.287, 12.08], [6.301, 4.102, 4.821], [11.241, 7.812, 10.55], [4.709, 7.452, 7.295], [7.239, 11.835, 9.51], [5.449, 9.497, 8.272], [4.514, 3.769, 8.124], [1.853, 10.781, 6.259], [6.246, 0.246, 7.387], [10.113, 11.291, 11.828], [10.286, 0.06, 6.418], [10.374, 3.835, 1.098], [11.074, 4.271, 9.88], [6.647, 4.372, 7.179], [11.187, 8.804, 3.852], [6.909, 11.266, 1.014], [7.995, 4.824, 3.441], [5.725, 12.083, 11.334], [0.123, 5.439, 1.368], [7.83, 9.689, 8.669], [10.942, 6.283, 7.158], [2.198, 2.188, 10.535], [10.185, 8.899, 0.235], [6.855, 7.769, 5.525], [6.201, 1.682, 4.53], [6.334, 8.244, 11.608], [3.51, 11.724, 7.655], [2.588, 8.39, 10.465], [1.611, 3.836, 4.545], [7.814, 7.527, 9.616], [1.348, 6.162, 4.492], [7.591, 9.868, 4.789], [5.406, 9.047, 2.314], [10.227, 0.248, 2.739], [8.083, 1.168, 6.187], [0.336, 11.188, 11.995], [10.58, 2.609, 3.073], [0.763, 8.862, 7.09], [2.408, 9.172, 3.37], [4.197, 3.443, 10.551], [4.327, 1.692, 6.919], [1.835, 1.783, 0.845], [1.226, 6.576, 6.809], [3.809, 3.288, 4.068], [8.861, 2.878, 9.98], [9.529, 0.543, 9.994], [7.395, 7.044, 3.326], [8.532, 3.076, 7.557], [11.387, 6.454, 3.363], [0.312, 5.869, 11.145], [10.88, 2.4, 11.356], [4.693, 9.872, 5.295]]}}, "run_times": ["melt and quenches on learned NEPs in LAMMPS, and an anneal on PET-MAD-S 1.6, 6 runs (100 atoms): 3,216 to 5,868 s each on 4 vCPUs (AMD EPYC).", "r²SCAN+rVV10 relaxation in VASP, 6 runs (100 atoms): 435 to 985 s each on 16 vCPUs (AMD EPYC, Intel Xeon).", "r²SCAN response to a field in VASP, with no result, 3 runs: 54 to 81 s each on 16 vCPUs (AMD EPYC).", "r²SCAN+rVV10 elastic constants in VASP, 6 runs (100 atoms): 599 to 1,181 s each on 16 vCPUs (AMD EPYC, Intel Xeon).", "HSE06 levels in VASP, 4 runs (100 atoms): 76 to 496 s each on 16 vCPUs (AMD EPYC, Intel Xeon).", "r²SCAN optical spectrum in VASP, 4 runs (100 atoms): 333 to 903 s each on 16 vCPUs (AMD EPYC, Intel Xeon).", "r²SCAN response to a field in VASP (100 atoms): 2,493 s on 16 vCPUs (AMD EPYC).", "r²SCAN+rVV10 force constants in VASP (100 atoms): 469 s on 16 vCPUs (AMD EPYC)."]}